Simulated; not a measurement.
{"formula": "RbNpVO6", "space_group": "C2", "property": "Bader charges", "method": {"name": "r²SCAN+U (U = 1 eV on Np and 1 eV on V), with Bader's analysis of the density", "program": "our DFT code", "known_error": "In our tests on over 100 crystals, our DFT code's and VASP's mean charges of an element differed by 0.01 e in the median, and by about 0.3 e at most, in perchlorates, where our DFT code's match a calculation with all the electrons."}, "notes": ["Sites are numbered by element in the order of the structure's list, and are given only where an element's atoms differ by 0.05 e or more.", "A Bader charge is not an oxidation state: in a salt it's usually smaller, and in an alloy it also counts how the atoms share the space.", "Our own script averages the atoms' charges, and gives any maximum of the density on a bond between two like atoms of a non-metal or metalloid to those atoms.", "The values leave out spin–orbit coupling.", "The remaining notes are on the crystal's structure and ground state.", "The ground state's moments on neptunium are the spins alone, without the orbital moments that spin–orbit coupling brings. The real moments on neptunium, and their order, may be quite different, or they may vanish.", "With spin–orbit coupling a gap in r²SCAN+U is usually too narrow, so it needn't be nearer the real one than the gap without.", "r²SCAN+U can choose the wrong magnetic order, or give one to a crystal that really has none."], "caution": "The crystal's structure or ground state is in some doubt; see the notes after the results.", "values": {"mean_charges_e": {"Rb": 0.91, "Np": 2.88, "V": 2.27, "O": -1.01}, "charges_of_unlike_sites_e": {"O1": -1.04, "O2": -0.9, "O3": -1.09}, "mean_basin_volumes_Å3": {"Rb": 27.8, "Np": 15.5, "V": 7.5, "O": 18.1}}, "structure": {"cell": {"a": 5.059, "b": 11.057, "c": 6.083, "beta": 96.33}, "sites": [["Rb", "2a", 0, 0, 0], ["Np", "2b", 0, 0.7026, 0.5], ["V", "2b", 0, 0.4214, 0.5], ["O", "4c", 0.1416, 0.5243, 0.3414], ["O", "4c", 0.2468, 0.7035, 0.7314], ["O", "4c", 0.2479, 0.8406, 0.3498]], "relaxed_in": "r²SCAN+U (U = 1 eV on Np and 1 eV on V)", "starting_structure": "a calculated one from the Alexandria database"}, "ground_state": {"method": "r²SCAN+U", "program": "our DFT code", "energy_above_hull_meV_per_atom": 0, "magnetic_order": "ferromagnetic", "kind_of_order_is_decided_in_this_method": false}, "notes_on_the_results": {"notes": ["The basins leave out 6% of the cell, where the density is under 0.001 electrons per bohr³.", "The remaining notes are on the crystal's structure and ground state.", "The magnetic order is undecided, since the lowest states are too close to rank with confidence.", "The gap depends on the order: in r²SCAN+U and on the same k-points, another state, with opposed spins and no net moment, has a gap that is 0.09 eV wider."]}, "run_times": {"this_property": ["Our DFT code, r²SCAN+U single point with Bader charges (9 atoms, 240 k-points, spin-polarised): 28 s on 16 vCPUs (Intel Xeon)."]}}